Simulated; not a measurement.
{"material": "amorphous SiO₂/largely crystalline HfO₂ with an oxide layer of 75% Nb and 25% Ac", "family": "dipole layers between amorphous silica and largely crystalline hafnia", "design": {"dopant": "Ac", "codopant": "Nb", "share": 75}, "added_cations_1e14_per_cm2": {"Ac": 1.81, "Nb": 5.44}, "method": "Learned potentials made this structure. NEP89 quenched the two films, and PET-MAD relaxed them, and then, with every mass set to 25 u, melted the middle of the stack at 5000 K, held it at 3200 K for 4.5 ps, cooled it to 1400 K in 9 ps and then to 100 K, and relaxed it. r²SCAN at 500 eV (PAW, Γ point, dipole correction) then relaxed it for up to 12 steps, towards 0.12 eV/Å. Atoms tagged 0 stayed where the potentials put them, and those tagged 2 moved as one body. The undoped stacks' and crystalline oxides' values were calculated beforehand in the DFT code, with the same PAW files. A threshold shift is the vacuum step of a blank, which is the same stack with a layer of HfO₂, less this stack's.", "check_against_measurements": "This method missed its check: for six elements, differences between mean shifts were 0.32 V off, where 0.25 was allowed and predicting no change gives 0.44. That supports a large change's direction, and not its size. The other quantities are unchecked. No measured shift was compared for Ac. No measured shift was compared for Nb.", "limits": "There is no silicon channel, gate metal or fixed charge, and the layer was put at the interface by hand. The potentials have no explicit long-range electrostatics. PET-MAD's energies favour large dipoles more than r²SCAN's do, so it probably exaggerates differences between layers. The slab's free faces can set its gap. The melt's height is fixed by an assumed volume for each oxide, which the added thickness mostly repeats.", "note": "This is one small glass. Its step scatters from glass to glass by 0.6 to 1.2 V, depending on the layer, so only the mean of many is a prediction. A state's shares are as the DFT code divides it among the atoms, and another division would give other shares.", "zero_of_the_shifts": "The blank only adds HfO₂ to HfO₂, which should shift nothing, yet its vacuum step lies 0.26 ± 0.05 V from that of the stack with no layer, for an unknown cause. So the zero of these shifts is unsure by about that much, and those from the blank were mostly more negative than the measured ones. This layer's mean shift is negative from the blank and positive from the stack with no layer, so the calculation doesn't show which way it moves a threshold.", "threshold_shift_of_all_cells_V": {"mean": -0.181, "standard_error": 0.074, "cells": 128, "mean_from_the_stack_with_no_layer": 0.084}, "r2SCAN": {"vacuum_step_hafnia_less_silica_eV": -2.705, "slab_gap_eV": 1.779, "highest_filled_state_shares": {"Si": 0.02, "O": 0.95, "Hf": 0.0, "Nb": 0.0, "Ac": 0.03}, "lowest_empty_state_shares": {"Si": 0.0, "O": 0.31, "Hf": 0.06, "Nb": 0.64, "Ac": 0.0}, "threshold_shift_V": 1.853, "largest_force_left_eV_per_angstrom": 0.961, "dopants": {"Ac": {"effective_coordination_number": 3.54, "oxygen_bond_angstrom": 2.368, "share_of_its_oxygens_on_Si": 0.88, "share_of_its_oxygens_on_Hf": 0.0}, "Nb": {"effective_coordination_number": 4.51, "oxygen_bond_angstrom": 1.925, "share_of_its_oxygens_on_Si": 0.12, "share_of_its_oxygens_on_Hf": 0.68}}, "Si_O_Si_bridges": 44, "oxygens_on_one_Si": 8, "O_O_bonds": 0}, "structure_from_the_learned_potentials": {"cell_angstrom": [10.5, 10.5, 30.0], "elements": "Si O Si O O O O O O Si O O O O Si Si O Si O Si O O O O Si O Si Si O O Si O O Si Si Si O O O Si O Si O O O Si Si Si Si O O O O O O O O O O O Si Si O O Si O O Si O O O O O O O Hf Hf O O Hf O O O Hf O O Hf O Hf O O Hf O Hf O O Hf Hf O O Hf O O Hf O O O O Hf Hf Hf O O O O O Hf O Hf O O O O O O O O Hf Hf O O O Hf Hf Hf O O O O O O Hf Hf O Nb O O O Nb O Ac O O O O Ac Nb O O Nb Nb O O O O O O O Nb O", "tags": "00010100001101010001111001111001111101100101001000011001000111011110001111212111112121212121211111221211212122221112212222211211122122121222122211111111111111111111111111", "positions_angstrom": [[9.522, 5.212, 6.551], [1.116, 10.161, 7.761], [8.882, 2.516, 6.544], [2.68, 0.626, 9.838], [2.77, 6.05, 5.718], [8.382, 3.142, 12.454], [8.828, 3.955, 5.767], [6.67, 3.954, 9.117], [2.35, 8.626, 5.836], [1.227, 9.735, 6.172], [5.024, 8.787, 13.029], [8.607, 5.839, 12.364], [7.623, 1.512, 6.277], [4.561, 8.168, 10.344], [9.323, 7.994, 6.49], [3.375, 4.436, 9.316], [2.025, 3.406, 5.456], [4.542, 7.228, 9.001], [2.175, 1.933, 7.506], [2.376, 0.715, 11.475], [8.529, 1.269, 10.5], [0.146, 1.278, 9.193], [1.395, 2.043, 11.636], [5.944, 7.46, 8.183], [6.15, 8.318, 6.803], [9.486, 9.909, 14.188], [7.792, 7.09, 11.667], [9.763, 7.875, 9.631], [1.699, 9.87, 11.993], [8.635, 5.38, 7.918], [1.447, 2.0, 6.049], [7.512, 0.638, 12.821], [6.257, 2.283, 11.136], [8.071, 9.732, 13.458], [9.237, 4.423, 11.853], [1.722, 3.63, 11.802], [1.71, 0.561, 5.328], [4.271, 3.119, 9.658], [8.18, 8.477, 12.452], [3.375, 7.465, 6.286], [9.518, 6.581, 5.708], [7.737, 1.83, 11.738], [7.717, 8.217, 6.383], [4.322, 5.726, 9.573], [3.365, 7.484, 7.912], [2.111, 4.739, 6.432], [4.762, 7.609, 11.89], [8.258, 4.146, 8.894], [6.875, 0.624, 7.443], [3.033, 4.495, 7.728], [9.944, 7.774, 7.996], [0.401, 7.218, 10.521], [0.305, 4.379, 12.251], [5.924, 9.937, 6.895], [8.842, 2.826, 8.142], [9.715, 9.465, 10.006], [4.935, 7.755, 5.831], [0.576, 4.932, 6.93], [10.242, 9.147, 5.802], [3.449, 6.863, 12.36], [9.294, 0.381, 9.389], [5.796, 2.663, 9.57], [5.98, 1.523, 8.435], [8.29, 7.272, 10.14], [5.36, 9.373, 14.481], [9.056, 4.32, 10.262], [6.207, 6.803, 11.836], [1.67, 0.915, 8.659], [10.326, 1.927, 6.172], [8.086, 10.448, 8.288], [2.127, 4.307, 10.341], [10.389, 3.996, 19.07], [4.743, 3.83, 20.812], [7.575, 6.865, 18.683], [1.432, 4.694, 24.667], [1.467, 10.328, 19.086], [8.437, 6.139, 23.137], [4.888, 9.11, 20.615], [1.702, 8.809, 20.359], [10.053, 7.876, 20.519], [4.948, 8.706, 15.97], [1.34, 1.144, 20.938], [6.68, 2.303, 22.661], [10.218, 2.525, 20.602], [1.425, 2.25, 24.604], [6.353, 4.148, 18.687], [3.181, 3.546, 24.243], [8.34, 3.696, 20.524], [6.682, 3.553, 24.248], [3.427, 9.653, 18.2], [4.935, 9.944, 24.664], [3.133, 2.672, 20.636], [10.179, 7.546, 22.646], [3.46, 7.682, 20.401], [10.336, 1.395, 18.795], [1.184, 9.897, 17.04], [8.374, 0.025, 19.254], [4.95, 0.196, 19.233], [6.685, 10.273, 22.85], [8.438, 9.951, 24.661], [6.44, 2.931, 20.697], [3.185, 5.017, 22.852], [1.488, 6.387, 21.019], [6.592, 7.725, 20.413], [10.181, 10.272, 22.84], [10.156, 1.348, 15.859], [3.18, 2.296, 22.656], [0.124, 7.76, 15.311], [4.935, 0.888, 23.141], [10.185, 8.8, 24.23], [1.433, 0.884, 23.129], [10.174, 2.3, 22.65], [2.852, 6.384, 18.833], [5.887, 6.152, 16.655], [8.455, 6.37, 20.95], [8.433, 2.258, 24.613], [4.935, 6.135, 23.14], [8.129, 1.245, 17.432], [3.186, 8.798, 24.234], [6.695, 7.551, 22.655], [3.188, 7.544, 22.651], [3.187, 10.269, 22.843], [4.929, 4.696, 24.672], [1.426, 3.804, 20.952], [8.241, 8.934, 20.649], [1.434, 7.503, 24.599], [4.74, 1.256, 20.965], [8.583, 5.149, 19.11], [6.57, 7.928, 17.202], [8.444, 7.507, 24.612], [6.684, 5.024, 22.858], [6.681, 1.451, 19.403], [8.433, 0.892, 23.135], [1.434, 6.13, 23.133], [4.794, 5.444, 18.102], [4.928, 2.253, 24.617], [8.729, 1.086, 20.945], [4.94, 7.504, 24.61], [8.434, 4.701, 24.668], [10.184, 5.018, 22.847], [5.147, 7.382, 18.751], [6.69, 8.801, 24.24], [10.18, 3.547, 24.239], [1.436, 9.944, 24.654], [3.058, 2.714, 17.276], [2.756, 1.371, 15.983], [2.954, 3.979, 18.934], [2.86, 3.826, 12.917], [6.756, 2.552, 17.288], [10.333, 6.422, 19.069], [4.647, 2.523, 13.557], [6.477, 2.768, 15.572], [4.062, 4.11, 16.621], [4.604, 0.27, 14.787], [8.501, 8.818, 16.84], [1.302, 7.728, 12.632], [10.006, 2.48, 17.174], [10.104, 9.413, 19.151], [6.975, 9.373, 14.619], [3.178, 9.966, 16.134], [1.422, 5.225, 19.54], [8.533, 3.81, 17.324], [6.593, 9.506, 18.676], [2.427, 9.026, 14.881], [2.888, 1.47, 18.949], [5.004, 6.466, 21.056], [3.773, 1.06, 12.177], [4.973, 1.704, 17.59], [10.079, 9.289, 15.932], [1.243, 3.294, 16.972]]}, "structure_after_r2SCAN": {"cell_angstrom": [10.5, 10.5, 30.0], "elements": "Si O Si O O O O O O Si O O O O Si Si O Si O Si O O O O Si O Si Si O O Si O O Si Si Si O O O Si O Si O O O Si Si Si Si O O O O O O O O O O O Si Si O O Si O O Si O O O O O O O Hf Hf O O Hf O O O Hf O O Hf O Hf O O Hf O Hf O O Hf Hf O O Hf O O Hf O O O O Hf Hf Hf O O O O O Hf O Hf O O O O O O O O Hf Hf O O O Hf Hf Hf O O O O O O Hf Hf O Nb O O O Nb O Ac O O O O Ac Nb O O Nb Nb O O O O O O O Nb O", "tags": "00010100001101010001111001111001111101100101001000011001000111011110001111212111112121212121211111221211212122221112212222211211122122121222122211111111111111111111111111", "positions_angstrom": [[9.522, 5.212, 6.551], [1.116, 10.161, 7.761], [8.882, 2.516, 6.544], [2.687, 0.688, 9.84], [2.77, 6.05, 5.718], [8.356, 3.129, 12.444], [8.828, 3.955, 5.767], [6.67, 3.954, 9.117], [2.35, 8.626, 5.836], [1.227, 9.735, 6.172], [5.194, 9.09, 12.78], [8.534, 5.823, 12.39], [7.623, 1.512, 6.277], [4.563, 8.225, 10.29], [9.323, 7.994, 6.49], [3.352, 4.45, 9.309], [2.025, 3.406, 5.456], [4.542, 7.228, 9.001], [2.175, 1.933, 7.506], [2.329, 0.793, 11.466], [8.543, 1.268, 10.488], [0.144, 1.278, 9.18], [1.327, 2.11, 11.609], [5.944, 7.46, 8.183], [6.15, 8.318, 6.803], [9.608, 10.017, 14.124], [7.821, 7.114, 11.677], [9.773, 7.881, 9.62], [1.632, 9.939, 11.923], [8.635, 5.38, 7.918], [1.447, 2.0, 6.049], [7.543, 0.618, 12.807], [6.264, 2.253, 11.108], [8.168, 9.761, 13.441], [9.185, 4.427, 11.858], [1.636, 3.695, 11.734], [1.71, 0.561, 5.328], [4.275, 3.155, 9.695], [8.29, 8.453, 12.524], [3.375, 7.465, 6.286], [9.518, 6.581, 5.708], [7.746, 1.816, 11.714], [7.717, 8.217, 6.383], [4.293, 5.745, 9.61], [3.365, 7.484, 7.912], [2.111, 4.739, 6.432], [4.827, 7.772, 11.842], [8.258, 4.146, 8.894], [6.875, 0.624, 7.443], [3.033, 4.495, 7.728], [9.944, 7.774, 7.996], [0.404, 7.2, 10.494], [0.245, 4.436, 12.232], [5.924, 9.937, 6.895], [8.842, 2.826, 8.142], [9.711, 9.465, 10.007], [4.935, 7.755, 5.831], [0.576, 4.932, 6.93], [10.242, 9.147, 5.802], [3.58, 7.061, 12.478], [9.301, 0.375, 9.374], [5.789, 2.668, 9.552], [5.98, 1.523, 8.435], [8.302, 7.298, 10.156], [5.407, 9.639, 14.247], [9.023, 4.328, 10.271], [6.23, 6.911, 11.835], [1.67, 0.915, 8.659], [10.326, 1.927, 6.172], [8.086, 10.448, 8.288], [2.05, 4.318, 10.255], [10.504, 4.607, 18.558], [4.898, 4.402, 20.456], [7.644, 7.407, 18.246], [1.553, 5.288, 24.166], [1.575, 10.956, 18.707], [8.558, 6.733, 22.636], [5.057, 9.693, 20.112], [1.822, 9.388, 19.936], [10.18, 8.451, 20.034], [4.804, 8.984, 15.652], [1.464, 1.728, 20.472], [6.801, 2.897, 22.16], [10.322, 3.1, 20.071], [1.546, 2.844, 24.103], [6.406, 4.68, 18.256], [3.302, 4.14, 23.742], [8.473, 4.276, 20.042], [6.803, 4.147, 23.746], [3.506, 10.186, 17.841], [5.056, 10.538, 24.162], [3.294, 3.283, 20.146], [10.3, 8.14, 22.145], [3.594, 8.301, 19.814], [10.455, 1.974, 18.306], [1.264, 10.506, 16.672], [8.517, 0.588, 18.724], [5.11, 0.768, 18.728], [6.806, 10.867, 22.349], [8.559, 10.545, 24.16], [6.571, 3.495, 20.182], [3.306, 5.611, 22.35], [1.606, 6.944, 20.505], [6.697, 8.289, 19.921], [10.302, 10.866, 22.339], [10.1, 2.63, 14.986], [3.301, 2.89, 22.155], [0.331, 7.741, 15.353], [5.056, 1.481, 22.64], [10.306, 9.394, 23.728], [1.554, 1.478, 22.628], [10.295, 2.894, 22.149], [2.924, 6.995, 18.274], [6.093, 6.633, 16.198], [8.589, 6.949, 20.481], [8.554, 2.852, 24.112], [5.056, 6.729, 22.639], [8.354, 1.835, 16.898], [3.307, 9.392, 23.733], [6.816, 8.145, 22.154], [3.31, 8.138, 22.15], [3.308, 10.863, 22.342], [5.05, 5.29, 24.17], [1.555, 4.374, 20.416], [8.337, 9.508, 20.116], [1.555, 8.097, 24.098], [4.908, 1.849, 20.449], [8.712, 5.745, 18.645], [6.702, 8.438, 16.701], [8.566, 8.101, 24.111], [6.805, 5.618, 22.357], [6.858, 2.003, 18.876], [8.554, 1.485, 22.634], [1.555, 6.724, 22.632], [4.895, 5.99, 17.591], [5.049, 2.847, 24.116], [8.848, 1.659, 20.444], [5.061, 8.098, 24.109], [8.555, 5.295, 24.167], [10.305, 5.611, 22.346], [5.246, 7.935, 18.256], [6.811, 9.395, 23.738], [10.301, 4.141, 23.738], [1.557, 10.538, 24.153], [3.175, 3.258, 16.791], [2.941, 1.857, 15.542], [3.185, 4.601, 18.489], [2.768, 4.033, 12.804], [6.895, 3.109, 16.829], [10.446, 7.031, 18.575], [4.676, 2.862, 13.277], [6.616, 3.281, 15.125], [4.159, 4.666, 16.123], [4.838, 0.607, 14.579], [8.74, 9.196, 16.63], [1.345, 7.765, 12.566], [10.048, 3.156, 16.618], [10.257, 9.992, 18.723], [7.02, 9.405, 14.624], [3.227, 10.417, 15.768], [1.556, 5.799, 19.021], [8.579, 4.445, 16.889], [6.701, 10.103, 18.085], [2.307, 9.491, 14.616], [3.001, 2.068, 18.478], [5.083, 7.064, 20.557], [3.695, 1.173, 12.197], [5.109, 2.294, 17.158], [10.365, 9.365, 15.766], [1.408, 3.824, 16.602]]}, "run_times": ["melt and quench of 2 cells with the learned potential PET-MAD, 64 runs (170 atoms): 3,037 to 6,193 s each on 4 vCPUs (AMD EPYC, Intel Xeon).", "r²SCAN relaxation, 128 runs (170 atoms): 350 to 2,711 s each on 16 vCPUs (AMD EPYC, Intel Xeon).", "HSE06 single point, 4 runs (170 atoms): 1,071 to 3,193 s each on 16 vCPUs (AMD EPYC, Intel Xeon)."]}